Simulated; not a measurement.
{"formula": "Rb3KAu2Sb2", "space_group": "Pm", "property": "orbital make-up of the electronic states", "method": {"name": "r²SCAN+rVV10, with Löwdin's projections of the states", "program": "our DFT code", "known_error": "In our tests on 61 crystals, our DFT code and VASP agreed within 0.05 eV on a centre and 1 point on a share nine times in ten, but another choice of orbitals often changes a share by 10 to 60% of itself, and typically moves a centre by 0.1 eV, or by 0.3 for an early metal's d and 0.7 for a metal's p."}, "notes": ["Our DFT code projects the states on free atoms' orbitals, made orthogonal by Löwdin's method, and our own script averages over energy, so counts and shares are approximate.", "A shell's centre is the mean energy of the middle 80% of its filled states, over all its element's atoms, and its marks are the means around their 10% and 90% points. Its count includes its share of the bonds, so a formally empty shell has one too.", "The shares of the highest filled and the lowest empty state are means over any states that are degenerate with them. Those within 0.3 eV can differ, since a flatter band nearby can outweigh that state.", "These states are calculated without spin–orbit coupling, which would split Au 5d, Rb 4p and Sb 5p.", "The remaining notes are on the crystal's structure and ground state.", "The gap in r²SCAN+rVV10 is typically 20 to 30% too narrow, by our tests."], "caution": "Some of these results are doubtful; see the notes after them.", "values": {"filled_shells": {"Rb 4p": {"electrons_per_atom": 6.0, "centre_eV": -12.09, "lower_mark_eV": -12.3, "upper_mark_eV": -11.8}, "K 3p": {"electrons_per_atom": 6.0, "centre_eV": -14.86, "lower_mark_eV": -14.9, "upper_mark_eV": -14.8}, "Au 5d": {"electrons_per_atom": 9.8, "centre_eV": -3.66, "lower_mark_eV": -4.4, "upper_mark_eV": -2.9}, "Sb 5s": {"electrons_per_atom": 1.7, "centre_eV": -8.44, "lower_mark_eV": -9.2, "upper_mark_eV": -4.7}, "Sb 5p": {"electrons_per_atom": 4.4, "centre_eV": -1.36, "lower_mark_eV": -4.2, "upper_mark_eV": -0.2}}, "shares_within_0.3_eV_of_the_valence_band_top_percent": {"Sb 5p": 76, "Au 5d": 10, "the rest": 13}, "shares_within_0.3_eV_of_the_conduction_band_bottom_percent": {"Sb 5p": 7, "Sb 5s": 1, "Au 5d": 1, "the rest": 91}, "shares_of_the_highest_filled_state_percent": {"Sb 5p": 75, "Au 5d": 12, "the rest": 13}, "shares_of_the_lowest_empty_state_percent": {"Sb 5p": 3, "Sb 5s": 1, "the rest": 96}}, "structure": {"cell": {"a": 6.488, "b": 6.695, "c": 6.891, "beta": 107.61}, "sites": [["Rb", "1a", 0, 0, 0], ["Rb", "1a", 0.3498, 0, 0.6753], ["Rb", "1b", 0.0325, 0.5, 0.3111], ["K", "1b", 0.6866, 0.5, 0.6359], ["Au", "2c", 0.5139, 0.2517, 0.1619], ["Sb", "1a", 0.7675, 0, 0.4255], ["Sb", "1b", 0.2692, 0.5, 0.8866]], "relaxed_in": "r²SCAN+rVV10", "starting_structure": "a calculated one from the Open Quantum Materials Database"}, "ground_state": {"method": "r²SCAN+rVV10", "program": "our DFT code", "energy_above_hull_meV_per_atom": 3, "magnetic_order": "none"}, "notes_on_the_results": {"notes": ["Energies are from the valence-band top, and states are counted down to −12 eV, or −17 for Rb 4p, K 3p, Sb 5s and Sb 5p. A shell may have gaps between its marks, so its centre is a mean and needn't be a level. Weight in a distant band can pull a mark far out, and the centre too.", "The highest energy at which Rb 4p holds most of the states is −11.78 eV, and the next band begins 2.35 eV above that. The highest energy at which K 3p holds most of the states is −14.83 eV, and the next band begins 2.45 eV above that.", "The rest of the states lies in shells that aren't named, such as most elements' outer s, or in no orbital, as between the atoms. At the conduction-band bottom it is so large that the named shells are a poor description. Most metals' empty p shells aren't projected on, so their neighbours' counts and shares take in part of that weight."]}, "run_times": {"this_property": ["Our DFT code, r²SCAN+rVV10 single point with density of states (8 atoms, 4×4×4 k-mesh, 9×9×9 k-mesh for the density of states): 37 s on 16 vCPUs (AMD EPYC)."]}}